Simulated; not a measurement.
{"film": "amorphous In–Ga–Zn oxide (In:Ga:Zn = 3:2:1)", "defect": "one added H", "method": "Plane-wave PAW DFT in VASP 6.6.1, with the potentials In_d, Ga_d_GW, Zn, O and H, at 450 eV, in a periodic amorphous cell of about 72 metal atoms, made self-consistent at the one k-point (¼, ¼, ¼). Each run begins with a rough one in PBEsol, which in a charged cell gives a BRMIX warning, as it starts from neutral atoms. Every run is a single point at a structure that r²SCAN relaxed in our DFT code, in a cell that a learned potential had quenched. A defect's structure is a minimum from a search about one site. It needn't be the lowest there, nor its charge the stable one. The cell has one defect for about 100 O, and a uniform background cancels any charge. Its O are matched to the perfect film's by the least movement, which also names any vacant site, and a distance from the defect is from the nearest of that site and its H. r²SCAN and LAK are meta-GGAs, and HSE06 is a screened hybrid. A shift is a core electron's binding energy, as XPS sees it, less its element's mean in the perfect cell. An initial-state shift has no hole, and is that of the depth of r²SCAN's 1s level, for the metals too. A shift with the hole comes from the cost in total energy of taking an electron from one atom's O 1s, In 3d, Ga 2p or Zn 2p shell and out of the cell, while the valence electrons relax, without spin, and the atoms and the other core electrons are held. That cost less the 1s level's depth is set against its mean over eight O, or two atoms of that metal, drawn at random from the perfect cell, and the difference is added to the initial-state shift. A defect's cell is aligned with the perfect one on the levels of the half of the atoms that lie furthest from the defect. The atoms described are any hydroxyl's O, the nearest metal to any H on metal and, where electrons are trapped, the nearby metal or pair of metals whose spheres gain most s electrons in r²SCAN. Beside an H, those must also match the metals that hold the electrons in our DFT code. If that leaves no O or no metal, the most changed one is added, which is that within 4 Å whose 1s level the defect moves most, up or down. In, Ga and Zn count as bonded to O within 2.65, 2.35 and 2.5 Å, and to H within 2.45, 2.2 and 2.25, and H to O within 1.3.", "film's_making": "The film is modelled by 8 cubic, periodic and stoichiometric cells of 174 atoms, with no surface and no hydrogen of their own. A learned potential cooled each from a melt, at 10 K/ps from 1,900 to 700 K, at no pressure. r²SCAN relaxed the cells to zero pressure, though a cube keeps a shear stress of about 1 GPa, and aged them: it put a vacancy (neutral, and +2) or a proton at each O, or a hydride beside each metal atom, relaxed, undid that and relaxed again, and kept any form that was over 0.04 eV lower with no O–O or metal–metal bond. A wider search can still find lower ones. A sputtered or ALD film isn't made so, and its structure may differ.", "known_errors": "An initial-state shift can have the wrong sign beside a defect: in our first 450 or so defects, r²SCAN's hole added 0.4 to 1.0 eV at a hydroxyl, and took 0.3 to 1.0 eV from a metal with trapped electrons, 0.2 ± 0.1 from a hydride's metal and 0.1 ± 0.2 from an O beside a vacancy. Beside a charged defect that was alone, with no free carriers, the shifts would be roughly 0.2 eV higher for each positive charge and lower for each negative one, which can be 100% of them, and that isn't added. The few drawn atoms leave the zero of the shifts with a hole unsure by about 0.04 eV, or 8% of a shift of 0.5 eV. In five defects' cells, a cutoff of 600 eV or four k-points moved r²SCAN's shifts by at most 0.01 eV, or 2% of their mean size. Between gases, such shifts were within about 5% of those of PySCF with all electrons, though each metal had only two or three gases. No larger cell was tried, and no second code has repeated a film.", "lab_check": "Against hydroxyls' measured O 1s shifts in eight crystalline hydroxides and oxyhydroxides, r²SCAN's were 14% (0.16 eV) off on average, mostly too small, which passes our bar of 25%. LAK's and HSE06's were 12% off. In amorphous InGaZnO₄, ZnGa₂O₄ and ZnAl₂O₄, seven separations of O 1s from a metal's line, less the same in that metal's own oxide, were 92% (0.23 eV) off in r²SCAN, which misses that bar, though the sources themselves scatter by 0.1 to 0.3 eV. The shifts of metal–metal bonds in GaSe and InSe had the right sign and were 33% too small, but are too few for a test. No shift at a vacancy or a hydride was checked.", "series": "XPS shifts: added H atoms in amorphous In–Ga–Zn oxide (In:Ga:Zn = 3:2:1)", "cell": {"name": "cell 7, site 78", "atoms_with_no_defect": "In36 Ga24 Zn12 O102", "side_Å": 13.07, "film's_density_g/cm³": 6.15}, "charge": "+1", "hydrogen_is": "a hydroxyl", "atoms_within_4_Å_of_the_defect_or_described_below,_by_their_numbers_in_this_cell,_xyz_in_Å": "H 174: 0.00 0.00 0.00; O 140: 0.30 0.28 -0.89; O 105: -0.44 -0.47 1.75; Zn 67: -1.01 -0.54 -2.10; O 122: 0.95 2.11 0.92; In 24: 2.36 0.80 -0.24; Zn 71: -0.09 2.40 -0.71; O 78: -2.56 -0.16 -0.45; Ga 58: -2.15 -1.02 1.14; Zn 62: -0.23 1.38 2.31; O 114: 2.41 -0.87 1.08; Ga 44: 1.10 -1.47 2.17; O 112: -1.63 -2.77 0.86; O 139: 3.11 -0.63 -1.67; O 159: -1.80 0.98 -2.97; O 87: -1.96 -2.29 -2.10; O 101: -1.88 3.12 -0.58; Ga 59: -1.23 -3.42 -0.78; O 166: -2.18 1.99 2.37; O 79: 0.31 -1.58 -3.48; In 10: 1.95 -2.45 -2.39; In 1: -3.19 1.72 -1.56; O 129: 0.43 -3.68 -1.44; O 146: 1.00 -3.29 2.03", "atoms": [{"line": "O 1s of atom 140", "is": "a hydroxyl's O", "neighbours_(and_how_many_O_each_metal_has)": "Zn at 1.97 Å (5 O), Zn at 2.16 Å (4 O), In at 2.22 Å (6 O); H at 0.984 Å", "from_the_defect_Å": 0.98, "in_the_perfect_film": "Zn at 1.90 Å (4 O), Zn at 1.99 Å (4 O), In at 2.14 Å (6 O), In at 2.42 Å (6 O)", "moved_from_there_Å": 0.84, "initial-state_shift_in_r²SCAN_eV": 1.02, "of_which_the_change_from_the_perfect_film_eV": 1.33, "shift_with_the_hole_eV": {"r²SCAN": 1.68, "LAK": 1.82, "HSE06": 1.69}}, {"line": "Ga 2p of atom 58", "is": "the most changed metal within 4 Å", "neighbours": "O at 1.85, 1.85, 1.86 and 1.89 Å; nearest metal Ga at 3.21 Å", "from_the_defect_Å": 2.63, "in_the_perfect_film": "O at 1.82, 1.85, 1.87 and 1.87 Å; nearest metal Ga at 3.18 Å", "moved_from_there_Å": 0.12, "initial-state_shift_in_r²SCAN_eV": 0.28, "of_which_the_change_from_the_perfect_film_eV": 0.36, "shift_with_the_hole_eV": {"r²SCAN": 0.26, "LAK": 0.25, "HSE06": 0.26}}], "other_atoms_within_4_Å": {"columns": "the atom (and its neighbours), its distance from the defect in Å, its initial-state shift in r²SCAN, and the change in that from the perfect film, in eV", "rows": ["O 105 (Ga2Zn) 1.86 0.49 0.36", "Zn 67 (5 O, was 4 O) 2.39 0.41 0.24", "O 122 (InZn3) 2.49 0.31 0.15", "In 24 (6 O) 2.50 -0.18 0.27", "Zn 71 (4 O) 2.50 0.57 0.32", "O 78 (In2GaZn, was InGaZn) 2.61 0.07 0.33", "Zn 62 (4 O) 2.71 0.57 0.28", "O 114 (In2Ga) 2.78 -0.41 0.00", "Ga 44 (4 O) 2.85 -0.30 0.17", "O 112 (Ga2Zn) 3.32 0.25 0.12", "O 139 (In4) 3.58 0.08 0.08", "O 159 (In2Zn) 3.61 0.00 0.18", "O 87 (In2GaZn) 3.68 0.84 0.15", "O 101 (In2Zn2) 3.69 0.51 0.07", "Ga 59 (4 O) 3.72 0.31 0.06", "O 166 (In2GaZn) 3.79 0.61 0.08", "O 79 (In2GaZn, was In2Ga) 3.84 0.65 0.52", "In 10 (6 O) 3.94 0.43 0.15", "In 1 (5 O) 3.95 0.47 0.04", "O 129 (In2Ga) 3.98 0.17 0.09", "O 146 (InGaZn) 3.99 -0.15 0.05"]}, "initial-state_shifts_in_r²SCAN_of_the_cell's_101_O_other_than_a_hydroxyl's": {"mean_change_from_the_perfect_film_of_the_13_within_4_Å_eV": 0.17, "greatest_eV": {"here": 0.84, "at_the_same_sites_in_the_perfect_film": 0.68}, "number_over_+0.8_eV": {"here": 2, "at_the_same_sites_in_the_perfect_film": 0}}, "rough_addition_to_the_shifts_beside_the_defect_if_it_were_alone,_with_no_background_or_free_carriers,_as_a_point_charge_in_the_film's_calculated_static_permittivity_eV": 0.18, "mean_seconds_for_one_hole_on_16_vCPUs,_with_the_last_two_starting_from_r²SCAN's_orbitals": {"the start in PBEsol": 254, "r²SCAN": 420, "LAK": 502, "HSE06": 2913}, "run_times": ["r²SCAN ground state, with core levels and field gradients, in VASP, 2 runs (174 to 175 atoms): 656 to 1,096 s each on 16 vCPUs (Intel Xeon).", "single points with a core hole in r²SCAN, then LAK, then HSE06, in VASP, 2 runs (175 atoms): 4,082 to 4,102 s each on 16 vCPUs (AMD EPYC, Intel Xeon).", "LAK ground state, with core levels and field gradients, in VASP (175 atoms): 629 s on 16 vCPUs (Intel Xeon).", "HSE06 ground state, with core levels and field gradients, in VASP (175 atoms): 3,051 s on 16 vCPUs (Intel Xeon)."]}